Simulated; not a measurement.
{"formula": "Li2HgPuCl8", "space_group": "P2/m", "property": "magnetic ordering temperature, exchange couplings and magnons", "method": {"name": "r²SCAN+U (U = 1 eV on Pu) fit to collinear orders' energies, with a classical Monte Carlo", "program": "The DFT code and UppASD 6.0.2", "known_error": "Our tests had too few crystals with such spins to give its error."}, "notes": ["These values belong to the calculated collinear order, which may well not be the real one, and another order would have others.", "The couplings are from the energies of collinear orders, with the relaxed crystal held. 14 runs were made, in cells of up to 24 atoms. The k-meshes have 16 to 27 points.", "The Curie–Weiss temperature is much rougher than an ordering temperature, and can have the wrong sign where couplings compete.", "With the same couplings, quantum spins S would have mean-field and Curie–Weiss temperatures (S + 1)/S times as large as these classical ones.", "With a U the couplings and magnons may still be too strong. Classical spins order too low, which can hide that in the temperature.", "The remaining notes are on the crystal's structure and ground state.", "r²SCAN+U can choose the wrong magnetic order, or give one to a crystal that really has none."], "caution": "Some of these results are doubtful; see the notes after them.", "values": {"curie_temperature_K": null}, "structure": {"cell": {"a": 6.068, "b": 8.173, "c": 6.112, "beta": 94.1}, "sites": [["Li", "2i", 0, 0.2463, 0], ["Hg", "1g", 0.5, 0, 0.5], ["Pu", "1h", 0.5, 0.5, 0.5], ["Cl", "2m", 0.2263, 0, 0.1892], ["Cl", "2n", 0.2098, 0.5, 0.1722], ["Cl", "4o", 0.2679, 0.2739, 0.6838]], "relaxed_in": "r²SCAN+U (U = 1 eV on Pu)", "starting_structure": "a calculated one from the Alexandria database"}, "ground_state": {"method": "r²SCAN+U", "program": "dft", "energy_above_hull_meV_per_atom": 30, "magnetic_order": "ferromagnetic", "kind_of_order_is_decided_in_this_method": false}, "notes_on_the_results": {"notes": ["Because of the f moments of Pu, none of the figures below is given as a value.", "They are fitted to E = −Σ J e·e over pairs of unit vectors, so a positive J favours parallel spins. There are 4 couplings, out to 8.3 Å, which take in those of longer bonds. The fit misses the energies by 0.00 meV per spin, where those energies span 0.40 meV per spin. The spins are Pu 4.0 μB, by the orders' net moments. Spin–orbit coupling is left out, and the functional describes the f moments of Pu badly, so what follows may be far from the truth.", "The chief couplings in meV, each with the first atom's number of such neighbours: Pu–Pu +0.02 (2 at 6.07 Å), +0.03 (2 at 6.11 Å), 0.00 (2 at 8.17 Å), +0.16 (2 at 8.30 Å).", "All of one atom's couplings add up to: Pu +0.44 meV.", "In the model this order is stable against every small turn, so no spiral, canting or other order lies lower.", "In a classical Monte Carlo (UppASD) it orders at 0.88 K, against 1.7 K in mean field. The Curie–Weiss temperature is +1.7 K for these classical spins.", "Magnons, by UppASD's linear spin-wave theory without anisotropy: their band is 0.40 meV wide, and the stiffness D of ħω = Dq² is 0.78 meV Å², the geometric mean of three principal values that run from 0.15 to 6.1. That is an exchange stiffness A of 0.00 pJ/m.", "The remaining notes are on the crystal's structure and ground state.", "The ground state's moments on plutonium are the spins alone, without the orbital moments that spin–orbit coupling brings. The real moments on plutonium, and their order, may be quite different, or they may vanish.", "The magnetic order is undecided, since the lowest states are too close to rank with confidence."]}, "run_times": {"this_property": ["r²SCAN+U single point, 12 runs (24 atoms, 16 k-points, spin-polarised): 1.9 to 3.7 min each on 4 vCPUs (Intel Xeon), summing to 35 min.", "r²SCAN+U single point, 2 runs (24 atoms, 3×3×3 k-mesh, spin-polarised): 20 to 21 s each on 16 vCPUs.", "UppASD, classical Heisenberg Monte Carlo temperature scan with the model's ground state and spin waves (1 spin and 4 couplings per cell, supercells of some thousands of spins): 18 s on 16 vCPUs (AMD EPYC).", "Together these used 2.6 vCPU-hours."]}}